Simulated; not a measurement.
{"formula": "Cs2AgPdO4", "space_group": "Amm2", "property": "magnetic ground state among collinear orders", "method": {"name": "r²SCAN", "program": "dft", "known_error": "On insulators without a U in our tests, it told rightly whether a magnet has a net moment or is an antiferromagnet in 124 of 135, missed measured ordered moments by 0.4 μB on average, and gave an order to 9 of 22 that really have none. Its competing phases and elements may have used any of our builds. Put on one zero, their energies agreed within 0.13 meV per atom in nine of ten, but about one magnetic run in fifty ended in another state."}, "notes": ["The moments are spins alone, and a site's is that within a sphere whose radius is about 0.4 of its atom's shortest bond.", "A label such as O1 counts that element's sites, in the structure's order."], "caution": "Some of these results are doubtful; see the notes after them.", "structure": {"cell": {"a": 5.941, "b": 5.15, "c": 12.626}, "sites": [["Cs", "2a", 0, 0, 0], ["Cs", "2b", 0.5, 0, 0.3851], ["Ag", "2a", 0, 0, 0.6948], ["Pd", "2b", 0.5, 0, 0.6903], ["O", "4c", 0.2465, 0, 0.5881], ["O", "4c", 0.2556, 0, 0.7971]], "relaxed_in": "r²SCAN", "starting_structure": "a calculated one from the Open Quantum Materials Database"}, "values": {"magnetic_order": "ferromagnetic", "kind_of_order_is_decided_in_this_method": false, "net_moment_μB_per_formula_unit": 1.0, "magnetisation_T": 0.06, "site_moments_μB": {"Ag": 0.03, "Pd": 0.38, "O1": [0.24, 0.0], "O2": [0.24, 0.0]}, "list_of_orders_from_another_structure_or_filling": [{"order": "spins opposed in none of the Pd–Pd pairs at 5.15 Å, none at 5.94 Å and all at 6.80 Å", "energy_meV_per_magnetic_atom": 0.0}, {"order": "parallel spins", "energy_meV_per_magnetic_atom": 0}, {"order": "spins opposed in all of the Pd–Pd pairs at 5.15 Å, none at 5.94 Å and half at 6.80 Å", "energy_meV_per_magnetic_atom": 0.5}, {"order": "spins opposed in none of the Pd–Pd pairs at 5.15 Å, half at 5.94 Å and none at 6.80 Å", "energy_meV_per_magnetic_atom": 14.9}]}, "ground_state": {"method": "r²SCAN", "program": "dft", "energy_above_hull_meV_per_atom": 42}, "notes_on_the_results": {"notes": ["By their coarse meshes of k-points, the list's energies can be several meV off.", "The runs in the list of orders had another structure, spin state or filling of the orbitals than the ground state, so their energies don't measure the coupling of its spins.", "The magnetic order is undecided, since the lowest states are too close to rank with confidence. One of them has opposed spins and no net moment, and the values are for another.", "This is the lowest state found from nine collinear starts. The list's distances and energies, per Pd, are from rougher runs with fewer k-points, on the structure to which parallel spins first relaxed. With the two compared states relaxed and with the full k-points, the best other state (spins opposed in none of the pairs at 5.15 Å, half at 5.94 Å and none at 6.80 Å) lies 0.2 meV per Pd higher. The gap depends on the order: in r²SCAN and on the same k-points, another state, with opposed spins and no net moment, has a gap that is 0.09 eV wider. The list leaves out further states, from +44 up.", "Parallel spins gain 48 meV per Pd by a distortion that changes the crystal's symmetry, to which an opposed order led, and the comparison allows for that.", "A distortion to a lower symmetry shifts atoms by up to 0.07 Å, which is averaged out in the structure that is given. Before that averaging, Pd has 4 O (2 at 1.93, 1 at 2.03 and 1 at 2.04 Å).", "Without a U, the gap in r²SCAN of a compound with moments on an open d shell can be several times too narrow."]}}